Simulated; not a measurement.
{"formula": "RhCuGe", "space_group": "P4/nmm", "property": "electric field gradients and quadrupole couplings", "method": {"name": "r²SCAN", "program": "dft", "known_error": "In our tests on 74 crystals, 83 quadrupole couplings of various elements lay typically 10% from the measured ones, and within 25% four times in five, though small ones can be far off."}, "notes": ["The gradients are for atoms at rest. Vzz is the tensor's principal value of largest size. A coupling is the size of eQVzz/h, for the isotope's tabulated quadrupole moment Q (Stone, IAEA, INDC(NDS)-0833, 2021)."], "caution": "Some of these results are doubtful; see the notes after them.", "structure": {"origin_choice": 2, "cell": {"a": 3.569, "c": 6.331}, "sites": [["Rh", "2c", 0.25, 0.25, 0.3461], ["Cu", "2a", 0.75, 0.25, 0], ["Ge", "2c", 0.25, 0.25, 0.7251]], "relaxed_in": "r²SCAN", "starting_structure": "a calculated one from the Alexandria database"}, "values": {"sites": {"Rh": {"Vzz_1e21_V_per_m2": -0.2, "asymmetry": 0.0}, "Cu": {"Vzz_1e21_V_per_m2": 0.52, "asymmetry": 0.0, "Vzz_axis": "along c", "isotope": "63Cu", "quadrupole_coupling_size_MHz": 2.75, "highest_NQR_line_MHz": 1.38}, "Ge": {"Vzz_1e21_V_per_m2": -0.18, "asymmetry": 0.0, "isotope": "73Ge", "quadrupole_coupling_size_MHz": 0.874, "highest_NQR_line_MHz": 0.146}}}, "ground_state": {"method": "r²SCAN", "program": "dft", "energy_above_hull_meV_per_atom": 55, "magnetic_order": "none"}, "notes_on_the_results": {"notes": ["By Löwdin's projections, Cu's d orbitals hold 9.71 electrons, and dxy + dx²−y² − (dxz + dyz)/2 − dz² is +0.02, with z along the axis of Vzz. These counts move charge from anions to cations, so they compare only between sites with like neighbours, and to about 0.03 electron. A positive imbalance makes Vzz more positive, but uneven p orbitals, which aren't counted, often outweigh it.", "At Rh and Ge, a coarser mesh of k-points may change the gradient by up to a quarter, or by 0.04 × 10²¹ V/m² where it is small."]}, "run_times": {"this_property": ["r²SCAN single point with electric field gradients (6 atoms, 4,608 k-points): 13 s on 16 vCPUs (AMD EPYC).", "r²SCAN single point with electric field gradients (6 atoms, 2,250 k-points): 27 s on 4 vCPUs (AMD EPYC).", "r²SCAN single point (6 atoms, 1,152 k-points): 21 s on 4 vCPUs (AMD EPYC).", "Together these used 6.7 vCPU-minutes."]}}